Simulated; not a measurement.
{"formula": "TlSc(SO4)2", "space_group": "P-3m1", "property": "infrared spectrum", "method": {"name": "r²SCAN, from the harmonic vibrations at Γ and the Born charges", "program": "dft", "known_error": "In our tests of r²SCAN on 200 measured infrared and Raman lines of 41 crystals, half of the frequencies were within 1.6% and nine in ten within 7%, soft ones worst, but no intensity was compared with a measurement."}, "notes": ["By symmetry, the optical modes are 4A1g + 5Eg, seen in Raman spectra alone; 5A2u + 6Eu, seen in infrared spectra alone; and A1u + A2g, seen in neither.", "Only a few kinds of bond are examined in naming a mode's motion, so it may also stretch others.", "The lines are at their harmonic, transverse frequencies, and a negative one is imaginary. Stability away from Γ wasn't calculated. Intensities are areas, averaged over directions and for a mole of the formula as it's written. A relative one has the largest as 100, and is null where symmetry forbids the line. Brackets give the direction of the field that is absorbed. Only the main shares of the kinetic energy are given.", "The values leave out spin–orbit coupling.", "The remaining notes are on the crystal's structure and ground state.", "The gap in r²SCAN is typically 20 to 30% too narrow, by our tests."], "caution": "Some of these results are doubtful; see the notes after them.", "values": {"infrared_active_lines": 11, "strongest_line_cm-1": null, "as_calculated_for_the_unstable_structure": {"strongest_line_cm-1": 1052, "its_intensity_km_per_mol": 6499, "total_intensity_km_per_mol": 11483, "highest_polar_longitudinal_frequency_cm-1": 1275, "lines": [{"frequency_cm-1": -83, "symmetry": "A2g", "relative_intensity": null, "raman_active": false, "kinetic_energy": "O 100%", "motion": "turns SO₄ groups"}, {"frequency_cm-1": -46, "symmetry": "Eg", "relative_intensity": null, "raman_active": true, "kinetic_energy": "O 95%", "motion": "turns SO₄ groups"}, {"frequency_cm-1": 31, "symmetry": "Eu (⊥ c)", "relative_intensity": 0, "raman_active": false, "kinetic_energy": "Tl 54%, O 25%"}, {"frequency_cm-1": 62, "symmetry": "A2u (∥ c)", "relative_intensity": 0, "raman_active": false, "kinetic_energy": "Tl 53%, O 29%"}, {"frequency_cm-1": 89, "symmetry": "A1u", "relative_intensity": null, "raman_active": false, "kinetic_energy": "O 100%", "motion": "turns SO₄ groups"}, {"frequency_cm-1": 125, "symmetry": "Eu (⊥ c)", "relative_intensity": 0, "raman_active": false, "kinetic_energy": "O 100%", "motion": "turns SO₄ groups"}, {"frequency_cm-1": 170, "symmetry": "Eg", "relative_intensity": null, "raman_active": true, "kinetic_energy": "O 78%, S 22%", "motion": "shifts SO₄ groups"}, {"frequency_cm-1": 214, "symmetry": "A1g", "relative_intensity": null, "raman_active": true, "kinetic_energy": "O 64%, S 36%", "motion": "shifts SO₄ groups"}, {"frequency_cm-1": 269, "symmetry": "Eu (⊥ c)", "relative_intensity": 31, "raman_active": false, "kinetic_energy": "Sc 74%, O 25%"}, {"frequency_cm-1": 359, "symmetry": "A2u (∥ c)", "relative_intensity": 9, "raman_active": false, "kinetic_energy": "Sc 83%", "motion": "stretches Sc–O"}, {"frequency_cm-1": 411, "symmetry": "Eu (⊥ c)", "relative_intensity": 0, "raman_active": false, "kinetic_energy": "O 100%", "motion": "bends SO₄ groups"}, {"frequency_cm-1": 435, "symmetry": "Eg", "relative_intensity": null, "raman_active": true, "kinetic_energy": "O 100%", "motion": "bends SO₄ groups"}, {"frequency_cm-1": 570, "symmetry": "A2u (∥ c)", "relative_intensity": 3, "raman_active": false, "kinetic_energy": "O 72%, S 26%", "motion": "bends SO₄ groups"}, {"frequency_cm-1": 593, "symmetry": "A1g", "relative_intensity": null, "raman_active": true, "kinetic_energy": "O 80%, S 20%", "motion": "bends SO₄ groups"}, {"frequency_cm-1": 625, "symmetry": "Eg", "relative_intensity": null, "raman_active": true, "kinetic_energy": "O 67%, S 33%", "motion": "bends SO₄ groups"}, {"frequency_cm-1": 637, "symmetry": "Eu (⊥ c)", "relative_intensity": 0, "raman_active": false, "kinetic_energy": "O 63%, S 31%", "motion": "bends SO₄ groups"}, {"frequency_cm-1": 1045, "symmetry": "Eg", "relative_intensity": null, "raman_active": true, "kinetic_energy": "O 60%, S 40%", "motion": "stretches S–O antisymmetrically"}, {"frequency_cm-1": 1052, "symmetry": "Eu (⊥ c)", "relative_intensity": 100, "raman_active": false, "kinetic_energy": "O 58%, S 42%", "motion": "stretches S–O antisymmetrically"}, {"frequency_cm-1": 1063, "symmetry": "A2u (∥ c)", "relative_intensity": 6, "raman_active": false, "kinetic_energy": "O 98%", "motion": "stretches S–O symmetrically"}, {"frequency_cm-1": 1077, "symmetry": "A1g", "relative_intensity": null, "raman_active": true, "kinetic_energy": "O 100%", "motion": "stretches S–O symmetrically"}, {"frequency_cm-1": 1201, "symmetry": "A2u (∥ c)", "relative_intensity": 26, "raman_active": false, "kinetic_energy": "O 57%, S 43%", "motion": "stretches S–O antisymmetrically"}, {"frequency_cm-1": 1282, "symmetry": "A1g", "relative_intensity": null, "raman_active": true, "kinetic_energy": "O 56%, S 44%", "motion": "stretches S–O antisymmetrically"}]}}, "structure": {"cell": {"a": 5.263, "c": 7.964}, "sites": [["Tl", "1a", 0, 0, 0], ["Sc", "1b", 0, 0, 0.5], ["S", "2d", "1/3", "2/3", 0.2775], ["O", "2d", "1/3", "2/3", 0.0957], ["O", "6i", 0.1811, 0.8189, 0.3431]], "relaxed_in": "r²SCAN", "starting_structure": "a calculated one from the Materials Cloud three-dimensional crystals database, as copied in the data set Massive Atomic Diversity"}, "ground_state": {"method": "r²SCAN", "program": "dft", "energy_above_hull_meV_per_atom": 9, "magnetic_order": "none"}, "notes_on_the_results": {"notes": ["No line or strength counts as a value, since the structure is unstable.", "The Born charges, as means over directions and each element's atoms, are 1.69 for Tl, 4.50 for Sc, 4.24 for S and −1.83 for O. A line's dipole needn't follow from the mean Born charges, since their principal values run from −3.74 to −0.94 for O.", "An imaginary frequency means that in r²SCAN the crystal would distort along that vibration. Moving the atoms along the vibration at 83i cm⁻¹ would lower the space group to P-3.", "The remaining notes are on the crystal's structure and ground state.", "The crystal lies 9 meV per atom above another structure of this formula, one built by analogy with a form of TlScSe₂O₈, in space group C2/m."]}, "run_times": {"this_property": ["r²SCAN DFPT Γ-point phonons, permittivity and Born charges with their ground state (12 atoms, 75 k-points, further k-points of its own for the field's response): 15 s on 16 vCPUs (Intel Xeon)."]}}